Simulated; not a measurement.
{"formula": "Li5TlO4", "space_group": "P4_2/nmc", "property": "point defect", "of": {"defect": "Li vacancy", "site": ["Li", "4d", 0.25, 0.25, 0.1543]}, "method": {"name": "HSE06 supercell at one k-point, with the atoms held where r²SCAN left them after a search in PBEsol, and corrected for its size", "program": "VASP 6.6.1, with our DFT code for the band gap and the permittivities, and pydefect 0.10.1 for the correction", "known_error": "This sort of defect wasn't checked systematically, but donors' levels deeper than 0.1 eV were 0.3 eV from measured ones on average, and anion vacancies' 0.5 eV; it binds localised holes less deeply than our study in r²SCAN, by up to 2 eV in the widest gaps."}, "notes": ["VASP then ran HSE06 on four of the defect's structures and on the perfect cell, with the atoms held. Those are the states that were stable in r²SCAN or might become so, and the hybrid hasn't tested any other charge. The valence-band top is the perfect cell's highest level, moved by r²SCAN's step from its k-point to the true top, and the gap of 3.3 eV is HSE06's by our DFT code. These values leave out spin–orbit coupling, which hardly changes the ground state's gap.", "The remaining notes are on the crystal's structure and ground state.", "The gap in r²SCAN is typically 20 to 30% too narrow, by our tests."], "caution": "Some of these results are doubtful; see the notes after them.", "values": {"host_band_gap_eV": 3.3, "stable_charges": [2, 1, -1], "transition_levels": [{"charges": "+2/+1", "above_valence_band_eV": 0.55, "below_conduction_band_eV": 2.75}, {"charges": "+1/-1", "above_valence_band_eV": 0.82, "below_conduction_band_eV": 2.48}]}, "structure": {"origin_choice": 2, "cell": {"a": 13.197, "c": 4.707}, "sites": [["Li", "2a", 0.75, 0.25, 0.75], ["Li", "2b", 0.75, 0.25, 0.25], ["Li", "4d", 0.25, 0.25, 0.1543], ["Li", "8f", -0.0113, 0.0113, 0.25], ["Li", "8f", 0.1204, 0.8796, 0.25], ["Li", "16h", 0.11, 0.1413, 0.6849], ["Tl", "8g", 0.25, 0.5231, 0.7113], ["O", "8g", 0.25, 0.1338, 0.9117], ["O", "8g", 0.25, 0.6359, 0.0238], ["O", "16h", 0.0101, 0.1143, 0.9699]], "relaxed_in": "r²SCAN", "starting_structure": "a measured one from the Crystallography Open Database"}, "ground_state": {"method": "r²SCAN", "program": "our DFT code", "energy_above_hull_meV_per_atom": 0, "magnetic_order": "none"}, "notes_on_the_results": {"notes": ["Charges from +3 to −1 were calculated, in a supercell of 160 atoms whose images lie 9.4 Å apart. There, at one mean-value k-point, away from Γ, VASP relaxed 14 defect structures with PBEsol, and then, with r²SCAN, the best at each charge that the defect held. A relaxation stops, often at its first step in the second functional, once it is predicted to gain under 4 meV more in the first or 8 meV in the second, and that gain is counted. One that runs out of steps may have up to 50 meV left. The size correction (after Kumagai and Oba) uses a static permittivity of 9.1 to 12.4 by axis. Of three sites it is on the one that is lowest at a charge of −1, by 0.36 and 0.42 eV in PBEsol. Its other charges were started only there, and on another site its levels may differ. Of the six sites that Li has, only three were calculated.", "As the Fermi level rises through the gap, the defect's charge goes from +2 to +1, then −1. (+2/+1) lies 0.55 eV above the valence-band top and 2.75 eV below the conduction-band bottom. (+1/−1) lies 0.82 eV above the valence-band top and 2.48 eV below the conduction-band bottom. It takes more than one electron at once (negative U), and there the charge 0 lies 0.20 eV higher.", "Counting from the valence-band top, the study from r²SCAN's energies, in the same gap, has (+2/0) unsettled at 0.48 eV; (0/−1) at 1.11 eV. That study's energy at a charge of 0 isn't plain r²SCAN's, whose self-interaction tends to spread a carrier. The trapped hole's energy is taken from its orbital, as calculated in the same structure without that carrier.", "At a charge of −1, its 4 nearest O (at first 1.91 to 1.95 Å away) move about 0.1 Å outwards. At a charge of +1, its 4 nearest O (at first 1.91 to 1.95 Å away) move by up to 0.3 Å outwards and 0.6 Å inwards, and two O have formed a bond of 1.55 Å. At a charge of +2, with one unpaired electron and 94% of the atoms' spin on two O, its 4 nearest O (at first 1.91 to 1.95 Å away) move by up to 0.2 Å outwards and 0.8 Å inwards, and two O have formed a bond of 1.36 Å.", "At a charge of +2, HSE06 leaves a force of 1.6 eV/Å, net of any in the perfect cell, on an atom, so that state might gain up to some tenths of an eV by relaxing. With self-interaction taken out, the study in r²SCAN traps a hole 1.11 eV from the valence-band top, at a charge of 0. Methods can differ by half an eV or more on such a carrier, even on one structure.", "In the study in r²SCAN, the last hole at a charge of +2 is bound hardly more deeply, if at all, than one that traps itself in the perfect crystal, which gains 0.46 eV with its self-interaction avoided. So it may belong or pass to the host, and that charge may not be stable. In such a compound of Tl, HSE06's gap may be too wide as well as too narrow, and the levels' depths err with it."]}, "run_times": {"this_property": ["Our DFT code, HSE06 single point with band energies (80 atoms, 12 k-points, bands at 2 k-points): 6.7 min on 32 vCPUs (Intel Xeon).", "Our DFT code, r²SCAN single point with band energies (80 atoms, 32 k-points, bands at 4 k-points): 31 s on 16 vCPUs (Intel Xeon).", "Our DFT code, r²SCAN DFPT Γ-point phonons, permittivity and Born charges with their ground state (80 atoms, 16 k-points, further k-points of its own for the field's response): 6.9 min on 16 vCPUs (Intel Xeon).", "pydefect, finite-size charge corrections, 26 runs: 2 to 16 s each on 4 vCPUs, summing to 2.2 min.", "Its runs, timed or not, include those on the perfect crystal, and the semilocal search for the defect's structures."]}}